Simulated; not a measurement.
{"formula": "ZrNi12", "space_group": "I4/mmm", "property": "magnetocrystalline anisotropy and orbital moments", "method": {"name": "r²SCAN with spin–orbit coupling, in the projected form, by second variation, summed by tetrahedra, without the spins' canting", "program": "dft", "known_error": "On 20 ferromagnetic metals in our tests, given their measured structures and orders, it had the measured easy direction for 16 and the anisotropy constant within a factor of two for 10, but another order can reverse its sign. r²SCAN has no unique form for spins that can tilt. On 60 random magnets with small cells, in the DFT code but with smearing, older PAW data and coarser k-meshes, the spin–orbit part in its multicollinear form, which we trust less, differed from the projected form's by a median of 21%, and had the other sign for 6."}, "notes": ["The anisotropy is for 0 K, and includes the dipolar energy. We haven't tested the orbital moments against measurements.", "An element's sites are numbered as they come in the structure.", "The remaining notes are on the crystal's structure and ground state.", "r²SCAN can give a metal moments that are too large, or that the real one lacks, and can choose the wrong order."], "structure": {"cell": {"a": 8.02, "c": 4.63}, "sites": [["Zr", "2a", 0, 0, 0], ["Ni", "8f", 0.25, 0.25, 0.25], ["Ni", "8i", 0.3523, 0, 0], ["Ni", "8j", 0.283, 0.5, 0]], "relaxed_in": "r²SCAN", "starting_structure": "a calculated one from the Alexandria database"}, "values": {"anisotropy_constant_MJ_per_m3": -0.94, "anisotropy_energy_meV_per_magnetic_atom": -0.073, "easy_plane_at_right_angles_to": "c", "direction_is_clear_of_the_k_point_error": true, "field_that_turns_it_out_of_the_plane_T": 5.0, "spin_magnetisation_T": 0.47, "orbital_moments_μB": {"spins along c": {"Zr": -0.008, "Ni1": 0.032, "Ni2": 0.047, "Ni3": 0.044}, "spins along a": {"Zr": -0.007, "Ni1": 0.039, "Ni2": 0.053, "Ni3": 0.035}}}, "ground_state": {"method": "r²SCAN", "program": "dft", "energy_above_hull_meV_per_atom": 62, "magnetic_order": "ferromagnetic"}, "notes_on_the_results": {"notes": ["Spin–orbit coupling is added to the collinear state by second variation. In r²SCAN the spin moments within atomic spheres are Zr −0.14, Ni1 0.62, Ni2 0.57, Ni3 0.55 μB.", "The spins lie in the plane at right angles to c. Along c they cost 0.073 meV per magnetic atom more, so K = −0.94 MJ/m³, to within about 0.12 from the k-points and how they are summed.", "In meV per magnetic atom, the energy along a less that along c is made of −0.055 from spin–orbit coupling in second variation with smearing, −0.018 from removing the smearing and +0.000 from the dipolar fields between the atoms (without a sample's shape). Half the change in each element's spin–orbit energy is Zr +0.000, Ni −0.054. That splits what two elements cause together equally between them, and would add up to the first part if second order were exact.", "Orbital moments are means over a site's atoms, projected on orthogonalised (Löwdin) atomic orbitals, in second variation, and positive where parallel to the atom's spin.", "As a magnet it has no easy axis, and so no magnetic hardness.", "The dipolar part is summed over the spin density of the run without spin–orbit coupling. It leaves out each atom's field on itself, taking an atom to be all the points that lie nearest to it.", "In its projected form, r²SCAN sees the spin density only along the direction that is being tested, so a tilt of the spins away from that direction has no exchange field. Symmetry lets the spins cant when they lie along some of these directions. The projected form leaves out the energy of that canting, which can exceed the whole anisotropy, and reverse its sign.", "The finest k-mesh has 9,720 points. The directions' energies are summed on it by tetrahedra, which have no smearing but converge more slowly with the k-mesh. The density, the spin and orbital moments and the elements' shares have a Gaussian smearing of 0.1 eV. The PAW data and the cutoff, of 528 eV, are the defaults of the DFT code."]}, "run_times": {"this_property": ["r²SCAN single point (13 atoms, 360 k-points, spin-polarised): 33 s on 8 vCPUs (Intel Xeon).", "NumPy and SciPy, dipolar sum over the spin density: 6 s on 8 vCPUs (Intel Xeon).", "r²SCAN single point with force-theorem magnetic anisotropy, continued from the converged state, 2 runs (13 atoms, 360 k-points, spin-polarised): 4.1 min (2,880-point k-mesh for the non-self-consistent bands) and 9.5 min (9,720-point k-mesh for the non-self-consistent bands) on 8 vCPUs (Intel Xeon).", "Together these used 1.9 vCPU-hours."]}}